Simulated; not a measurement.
{"material": "amorphous In₀.₆Zn₀.₄O₁.₃ on GaN", "family": "amorphous insulators on GaN and silicon carbide", "design": {"channel": "GaN", "host": "In", "guest": "Zn", "share": 0.4, "nitrogen": 0}, "what": "one cell of amorphous In₀.₆Zn₀.₄O₁.₃", "formula": "In32Zn21O69", "method": "Quenched from the melt with the learned potential PET-MAD, which also gave the vibrations, and relaxed with its cell in r²SCAN (our DFT code). The gap with vibrations is from one snapshot, so its difference from the gap at rest is noisy. A gap is at Γ. It passes over one filled level for every 20 anions, and up to as many empty ones that are spread over fewer than ten atoms. The optical permittivity is from r²SCAN in VASP.", "check_against_measurements": {"summary": "Barriers for holes were compared with 18 photoemission values from three groups, mostly of simple oxides on GaN. A change of insulator within one group's values was 0.63 eV off, against 1.03 eV for predicting no change, but among the metal oxides alone it was hardly better than predicting no change. Barriers for electrons failed the same check (1.6 eV off, no better than no change), and oxynitrides, the interface's own dipole and the other properties are unchecked.", "properties": {"barrier for holes": {"bar": "missed, with an error in a change of 0.63 eV, where 0.5 was allowed and predicting no change gives 1.03", "least_change_taken_as_resolved": "0.65 eV"}}, "failed": {"barrier for electrons": "an error in a change of 1.63 eV, against a bar of 0.50 and 1.60 for predicting no change"}}, "known_limit": "Against 12 measured cases on GaN and SiC, ten of this method's conduction edges were within about 0.8 eV, as often high as low. MgO's was about 3 eV too low, and that of an oxide of Al and Ti 1.5 eV too high. So a change in the barrier for electrons between insulators was no better than predicting none.", "caveats": ["By our own rule, a cell is partly crystallised if its cations' strongest Bragg peak is over half a perfect crystal's. Glassy ones have 0.15 to 0.4 of it, and some lie between.", "The hybrid's gaps of these glasses can miss those of real films by about 2 eV either way. Silica's is 9.9 eV against a measured 8.9 (Afanas'ev and Stesmans, 2000), and MgO's barriers on GaN are 2.3 eV for holes and 0.1 for electrons, against a measured 1.2 and 2.8 (Supardan and colleagues, 2019)."], "quench_ps": 14.7, "partly_crystallised": false, "density_g_cm3": 6.286, "optical_permittivity_zz": 4.631, "gap_ev": {"r2scan": 1.077, "hse06": 2.138, "dielectric_dependent_pbe0": 2.544, "dielectric_dependent_pbe0_with_vibrations": 2.304}, "cations": {"In": {"anions_around": 5.281, "median_bond_angstrom": 2.166}, "Zn": {"anions_around": 4.095, "median_bond_angstrom": 1.994}}, "largest_force_left_ev_angstrom": 0.05, "structure_from_learned_potential": {"lattice_angstrom": [[11.765, 0.0, 0.0], [0.0, 11.765, 0.0], [0.0, 0.0, 11.765]], "sites_fractional": [["O", 0.1795, 0.187, 0.3966], ["O", 0.732, 0.7881, 0.5061], ["O", 0.4346, 0.2711, 0.8608], ["O", 0.7214, 0.0357, 0.4447], ["In", 0.1455, 0.5368, 0.9845], ["O", 0.312, 0.2107, 0.1097], ["In", 0.702, 0.0227, 0.7954], ["O", 0.8279, 0.8756, 0.822], ["In", 0.0989, 0.3042, 0.7698], ["O", 0.5605, 0.2389, 0.5183], ["O", 0.3587, 0.956, 0.159], ["O", 0.981, 0.0062, 0.349], ["In", 0.0306, 0.8149, 0.6309], ["O", 0.4382, 0.7865, 0.0182], ["In", 0.7347, 0.1877, 0.5366], ["O", 0.9172, 0.5531, 0.459], ["In", 0.7746, 0.1091, 0.085], ["In", 0.5058, 0.6603, 0.5741], ["In", 0.4697, 0.252, 0.6771], ["In", 0.3332, 0.1587, 0.9499], ["Zn", 0.5419, 0.2553, 0.1922], ["Zn", 0.0736, 0.4719, 0.2725], ["Zn", 0.4937, 0.136, 0.4135], ["In", 0.8908, 0.631, 0.0769], ["O", 0.9589, 0.275, 0.8864], ["In", 0.2931, 0.5792, 0.391], ["Zn", 0.9509, 0.104, 0.6228], ["O", 0.9224, 0.8066, 0.0332], ["In", 0.5241, 0.7449, 0.8681], ["O", 0.7166, 0.1527, 0.9219], ["O", 0.6, 0.0972, 0.1478], ["In", 0.9788, 0.9483, 0.1562], ["O", 0.1173, 0.6239, 0.3553], ["O", 0.1757, 0.8233, 0.5324], ["Zn", 0.5973, 0.2655, 0.9183], ["O", 0.9113, 0.2033, 0.4868], ["Zn", 0.0761, 0.5872, 0.5194], ["In", 0.4136, 0.8608, 0.3116], ["O", 0.0987, 0.1574, 0.6602], ["O", 0.5042, 0.5744, 0.9357], ["O", 0.3117, 0.4792, 0.0318], ["O", 0.8161, 0.4545, 0.09], ["Zn", 0.25, 0.3572, 0.1288], ["In", 0.1183, 0.8925, 0.3836], ["O", 0.8867, 0.2185, 0.1652], ["O", 0.5477, 0.1114, 0.7422], ["O", 0.6254, 0.8991, 0.9294], ["O", 0.7424, 0.37, 0.5581], ["O", 0.9635, 0.3644, 0.3277], ["O", 0.6655, 0.3262, 0.2941], ["O", 0.4615, 0.8096, 0.4925], ["In", 0.2769, 0.8688, 0.0138], ["Zn", 0.9582, 0.5528, 0.7499], ["O", 0.9146, 0.9464, 0.6101], ["O", 0.4105, 0.2212, 0.3075], ["O", 0.0985, 0.3562, 0.0493], ["O", 0.5764, 0.8456, 0.2155], ["Zn", 0.785, 0.632, 0.4993], ["O", 0.3346, 0.6987, 0.2637], ["Zn", 0.9512, 0.6741, 0.3338], ["Zn", 0.7651, 0.824, 0.9772], ["In", 0.9204, 0.3827, 0.5102], ["Zn", 0.4468, 0.9857, 0.765], ["O", 0.9855, 0.4029, 0.6755], ["Zn", 0.8166, 0.3559, 0.2288], ["Zn", 0.6591, 0.9871, 0.2785], ["In", 0.3024, 0.4639, 0.6333], ["O", 0.6292, 0.9096, 0.678], ["O", 0.421, 0.4544, 0.4387], ["O", 0.1736, 0.1694, 0.8766], ["O", 0.0618, 0.6489, 0.6678], ["O", 0.2782, 0.9698, 0.3744], ["O", 0.2312, 0.6922, 0.0374], ["O", 0.5591, 0.346, 0.0547], ["Zn", 0.1621, 0.6943, 0.1933], ["O", 0.3956, 0.9999, 0.9293], ["In", 0.0528, 0.1775, 0.0223], ["In", 0.9932, 0.9057, 0.9022], ["In", 0.6745, 0.4897, 0.6953], ["In", 0.4044, 0.6278, 0.1006], ["O", 0.0504, 0.5742, 0.1406], ["O", 0.8025, 0.1456, 0.6982], ["O", 0.7984, 0.964, 0.1889], ["In", 0.644, 0.5025, 0.0433], ["Zn", 0.8125, 0.263, 0.816], ["O", 0.9285, 0.0461, 0.0014], ["In", 0.8529, 0.9198, 0.4442], ["O", 0.5577, 0.5835, 0.1795], ["O", 0.3175, 0.2761, 0.5896], ["In", 0.3242, 0.8454, 0.6067], ["O", 0.4055, 0.8243, 0.7597], ["O", 0.7208, 0.6683, 0.0142], ["O", 0.8221, 0.6744, 0.2396], ["In", 0.0013, 0.184, 0.3208], ["Zn", 0.9377, 0.3973, 0.9961], ["O", 0.1055, 0.8972, 0.7705], ["In", 0.5198, 0.9492, 0.0693], ["O", 0.8139, 0.6093, 0.6827], ["O", 0.098, 0.1096, 0.1825], ["Zn", 0.667, 0.7091, 0.198], ["O", 0.5228, 0.9879, 0.3823], ["O", 0.4755, 0.4387, 0.7016], ["Zn", 0.1754, 0.0425, 0.7618], ["O", 0.231, 0.4363, 0.7987], ["In", 0.2718, 0.0968, 0.2446], ["O", 0.9813, 0.5465, 0.9154], ["Zn", 0.6019, 0.9147, 0.5145], ["O", 0.6334, 0.5582, 0.5149], ["In", 0.75, 0.7791, 0.6913], ["O", 0.9716, 0.7901, 0.4477], ["O", 0.3333, 0.6331, 0.5732], ["In", 0.5931, 0.4052, 0.4308], ["In", 0.4016, 0.4436, 0.8797], ["O", 0.2382, 0.4343, 0.2715], ["O", 0.6006, 0.666, 0.7261], ["O", 0.132, 0.9575, 0.0047], ["Zn", 0.2266, 0.133, 0.5499], ["O", 0.6956, 0.3809, 0.8316], ["O", 0.089, 0.8324, 0.2241], ["O", 0.3082, 0.0245, 0.655], ["O", 0.1873, 0.4587, 0.5006], ["In", 0.2935, 0.3261, 0.4053]]}, "structure_after_r2scan": {"lattice_angstrom": [[11.737, -0.043, -0.066], [-0.043, 11.804, 0.038], [-0.066, 0.038, 11.729]], "sites_fractional": [["O", 0.1796, 0.1864, 0.3958], ["O", 0.733, 0.7879, 0.5062], ["O", 0.4342, 0.2695, 0.861], ["O", 0.7246, 0.0355, 0.443], ["In", 0.144, 0.5368, 0.9858], ["O", 0.3057, 0.2098, 0.1088], ["In", 0.7019, 0.0228, 0.7947], ["O", 0.8266, 0.877, 0.8235], ["In", 0.098, 0.304, 0.7705], ["O", 0.5609, 0.2391, 0.5187], ["O", 0.3579, 0.9561, 0.1589], ["O", 0.9822, 0.005, 0.3502], ["In", 0.034, 0.8121, 0.634], ["O", 0.4373, 0.7868, 0.018], ["In", 0.735, 0.1882, 0.5341], ["O", 0.9178, 0.5527, 0.4591], ["In", 0.7744, 0.1079, 0.0836], ["In", 0.5065, 0.6614, 0.5742], ["In", 0.4707, 0.2518, 0.6776], ["In", 0.3326, 0.1578, 0.9506], ["Zn", 0.5423, 0.2555, 0.1916], ["Zn", 0.0729, 0.4727, 0.2727], ["Zn", 0.4922, 0.1365, 0.4139], ["In", 0.8897, 0.6311, 0.0761], ["O", 0.9575, 0.2755, 0.886], ["In", 0.294, 0.5784, 0.39], ["Zn", 0.9511, 0.1025, 0.6228], ["O", 0.9228, 0.8061, 0.0344], ["In", 0.525, 0.7452, 0.8694], ["O", 0.7158, 0.1531, 0.9208], ["O", 0.5999, 0.0978, 0.1469], ["In", 0.9792, 0.9483, 0.1568], ["O", 0.1188, 0.6248, 0.3555], ["O", 0.178, 0.8215, 0.535], ["Zn", 0.5983, 0.2661, 0.9188], ["O", 0.9115, 0.2026, 0.4859], ["Zn", 0.078, 0.5865, 0.5202], ["In", 0.4143, 0.8611, 0.3117], ["O", 0.0988, 0.1586, 0.6607], ["O", 0.5025, 0.5752, 0.9366], ["O", 0.3113, 0.4797, 0.0318], ["O", 0.8146, 0.4553, 0.0888], ["Zn", 0.2494, 0.3572, 0.1284], ["In", 0.1193, 0.8907, 0.3857], ["O", 0.8852, 0.218, 0.1658], ["O", 0.5479, 0.1107, 0.7415], ["O", 0.6249, 0.9008, 0.9308], ["O", 0.7437, 0.3702, 0.5559], ["O", 0.9643, 0.3636, 0.3271], ["O", 0.6657, 0.3262, 0.2943], ["O", 0.4625, 0.8099, 0.4914], ["In", 0.2753, 0.8683, 0.0133], ["Zn", 0.9584, 0.5507, 0.7482], ["O", 0.9188, 0.944, 0.6119], ["O", 0.4097, 0.2214, 0.3055], ["O", 0.0972, 0.3578, 0.0472], ["O", 0.5766, 0.8463, 0.2166], ["Zn", 0.7868, 0.6322, 0.5], ["O", 0.3359, 0.6992, 0.2634], ["Zn", 0.9517, 0.6738, 0.3344], ["Zn", 0.7649, 0.8273, 0.9812], ["In", 0.9216, 0.3822, 0.5083], ["Zn", 0.4463, 0.9866, 0.768], ["O", 0.9859, 0.4021, 0.6741], ["Zn", 0.8164, 0.3554, 0.2275], ["Zn", 0.6603, 0.9885, 0.2791], ["In", 0.3027, 0.462, 0.633], ["O", 0.6311, 0.9101, 0.676], ["O", 0.4223, 0.4537, 0.434], ["O", 0.1718, 0.169, 0.8776], ["O", 0.0651, 0.6468, 0.6692], ["O", 0.2796, 0.9686, 0.376], ["O", 0.2291, 0.6923, 0.0371], ["O", 0.5575, 0.348, 0.0532], ["Zn", 0.1614, 0.6949, 0.1939], ["O", 0.3935, 0.9998, 0.9299], ["In", 0.0523, 0.1794, 0.0226], ["In", 0.9921, 0.9067, 0.9027], ["In", 0.6746, 0.4905, 0.6949], ["In", 0.403, 0.6285, 0.1012], ["O", 0.0491, 0.5745, 0.1406], ["O", 0.8024, 0.1439, 0.6965], ["O", 0.7976, 0.9622, 0.1864], ["In", 0.6419, 0.5049, 0.0455], ["Zn", 0.8113, 0.2618, 0.8133], ["O", 0.9283, 0.0472, 0.0005], ["In", 0.8547, 0.9186, 0.446], ["O", 0.5571, 0.5841, 0.1815], ["O", 0.3191, 0.2769, 0.5879], ["In", 0.3283, 0.8517, 0.6045], ["O", 0.4064, 0.8253, 0.7597], ["O", 0.7191, 0.6697, 0.0127], ["O", 0.8217, 0.6731, 0.2389], ["In", 0.0007, 0.1832, 0.3212], ["Zn", 0.9342, 0.3975, 0.9942], ["O", 0.1077, 0.896, 0.7741], ["In", 0.5189, 0.9492, 0.0696], ["O", 0.8141, 0.6109, 0.683], ["O", 0.0962, 0.1091, 0.1832], ["Zn", 0.6668, 0.7111, 0.1991], ["O", 0.5228, 0.9898, 0.3814], ["O", 0.4771, 0.4376, 0.7028], ["Zn", 0.1745, 0.0426, 0.7624], ["O", 0.2318, 0.4338, 0.7979], ["In", 0.2709, 0.0955, 0.2451], ["O", 0.9795, 0.547, 0.9148], ["Zn", 0.6036, 0.9167, 0.5132], ["O", 0.633, 0.5586, 0.5161], ["In", 0.75, 0.7794, 0.6921], ["O", 0.9725, 0.7888, 0.4494], ["O", 0.335, 0.6294, 0.5708], ["In", 0.594, 0.4058, 0.4305], ["In", 0.4021, 0.4414, 0.8816], ["O", 0.2369, 0.4345, 0.2703], ["O", 0.6007, 0.6668, 0.7278], ["O", 0.1309, 0.9569, 0.0071], ["Zn", 0.2253, 0.1359, 0.5511], ["O", 0.6958, 0.3796, 0.8295], ["O", 0.0892, 0.8323, 0.2255], ["O", 0.3076, 0.0269, 0.6554], ["O", 0.1862, 0.4566, 0.4994], ["In", 0.294, 0.326, 0.4036]]}, "run_times": ["r²SCAN and HSE06 on the channel's crystal in our DFT code (4 atoms): 11 s on 16 vCPUs (Intel Xeon).", "melt, quench and vibrations of the glass with PET-MAD, 6 runs (122 atoms): 1,154 to 4,194 s each on 4 vCPUs (AMD EPYC, Intel Xeon).", "r²SCAN relaxation of the glass in our DFT code, 6 runs (122 atoms): 116 to 1,095 s each on 16 vCPUs (AMD EPYC, Intel Xeon).", "levels of the glass in our DFT code, once with HSE06 and twice with dielectric-dependent PBE0, 6 runs (122 atoms): 378 to 1,961 s each on 16 vCPUs (AMD EPYC, Intel Xeon).", "melt and quench of the insulator on the channel with PET-MAD, 10 runs (308 atoms): 1,093 to 2,309 s each on 16 vCPUs (AMD EPYC, Intel Xeon).", "r²SCAN relaxation of the stack in our DFT code, 10 runs (398 atoms): 388 to 979 s each on 16 vCPUs (AMD EPYC, Intel Xeon)."]}